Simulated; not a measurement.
{"formula": "Na3P3O9·6H2O", "space_group": "P-1", "property": "orbital make-up of the electronic states", "method": {"name": "r²SCAN+rVV10, with Löwdin's projections of the states", "program": "our DFT code", "known_error": "In our tests on 61 crystals, our DFT code and VASP agreed within 0.05 eV on a centre and 1 point on a share nine times in ten, but another choice of orbitals often changes a share by 10 to 60% of itself, and typically moves a centre by 0.1 eV, or by 0.3 for an early metal's d and 0.7 for a metal's p."}, "notes": ["Our DFT code projects the states on free atoms' orbitals, made orthogonal by Löwdin's method, and our own script averages over energy, so counts and shares are approximate.", "A shell's centre is the mean energy of the middle 80% of its filled states, over all its element's atoms, and its marks are the means around their 10% and 90% points. Its count includes its share of the bonds, so a formally empty shell has one too.", "What a shell has below the lowest energy that is counted, as in the 2s bands of N, O and F, is left out, so its count can be short.", "Energies are from the valence-band top, and states are counted down to −12 eV. A shell may have gaps between its marks, so its centre is a mean and needn't be a level. Weight in a distant band can pull a mark far out, and the centre too.", "The shares of the highest filled and the lowest empty state are means over any states that are degenerate with them. Those within 0.3 eV can differ, since a flatter band nearby can outweigh that state.", "The remaining notes are on the crystal's structure and ground state.", "A real form can lie above another if it is made at high pressure or temperature. DFT can also misrank two forms, as r²SCAN puts rutile above anatase, and hcp Co above bcc.", "The gap in r²SCAN+rVV10 is typically 20 to 30% too narrow, by our tests."], "caution": "Some of these results are doubtful; see the notes after them.", "values": {"filled_shells": {"H 1s": {"electrons_per_atom": 0.4, "centre_eV": -5.98, "lower_mark_eV": -6.9, "upper_mark_eV": -3.2}, "P 3p": {"electrons_per_atom": 1.2, "centre_eV": -5.36, "lower_mark_eV": -9.6, "upper_mark_eV": -1.8}, "O 2p": {"electrons_per_atom": 5.0, "centre_eV": -2.7, "lower_mark_eV": -6.7, "upper_mark_eV": -0.5}}, "shares_within_0.3_eV_of_the_valence_band_top_percent": {"O 2p": 98, "the rest": 2}, "shares_within_0.3_eV_of_the_conduction_band_bottom_percent": {"H 1s": 28, "O 2p": 4, "P 3p": 1, "the rest": 67}, "shares_of_the_highest_filled_state_percent": {"O 2p": 98, "the rest": 2}, "shares_of_the_lowest_empty_state_percent": {"H 1s": 28, "O 2p": 2, "P 3p": 1, "the rest": 69}}, "structure": {"cell": {"a": 7.723, "b": 9.338, "c": 10.631, "alpha": 66.86, "beta": 73.89, "gamma": 88.47}, "sites": [["Na", "2i", 0.1171, 0.4075, 0.4246], ["Na", "2i", 0.1423, 0.5725, 0.0696], ["Na", "2i", 0.1531, 0.7588, 0.699], ["H", "2i", 0.0029, 1.0018, 0.7595], ["H", "2i", 0.0703, 0.0975, 0.514], ["H", "2i", 0.1795, 0.1137, 0.6735], ["H", "2i", 0.1922, 0.7179, 0.2827], ["H", "2i", 0.2029, 0.1514, 0.3631], ["H", "2i", 0.245, 0.909, 0.0695], ["H", "2i", 0.2434, 0.7149, 0.4163], ["H", "2i", 0.37, 0.0823, 0.209], ["H", "2i", 0.3805, 0.7874, 0.0532], ["H", "2i", 0.4187, 0.905, 0.4131], ["H", "2i", 0.5007, 0.7463, 0.4684], ["H", "2i", 0.4921, 0.8177, 0.7668], ["P", "2i", 0.2073, 0.2432, 0.008], ["P", "2i", 0.2379, 0.3883, 0.7064], ["P", "2i", 0.4686, 0.5092, 0.8193], ["O", "2i", 0.0616, 0.3285, 0.0639], ["O", "2i", 0.083, 0.1675, 0.4147], ["O", "2i", 0.0957, 0.4981, 0.7128], ["O", "2i", 0.1208, 0.0139, 0.6908], ["O", "2i", 0.1541, 0.6723, 0.3871], ["O", "2i", 0.1945, 0.2408, 0.8606], ["O", "2i", 0.2282, 0.0797, 0.1018], ["O", "2i", 0.2529, 0.7991, 0.0844], ["O", "2i", 0.2741, 0.3208, 0.5972], ["O", "2i", 0.334, 0.4659, 0.2102], ["O", "2i", 0.3494, 0.6303, 0.8429], ["O", "2i", 0.3891, 0.7966, 0.4842], ["O", "2i", 0.4015, 0.3418, 0.9565], ["O", "2i", 0.4181, 0.0915, 0.2816], ["O", "2i", 0.4284, 0.4647, 0.6971]], "relaxed_in": "r²SCAN+rVV10", "starting_structure": "a calculated one from the Materials Project"}, "ground_state": {"method": "r²SCAN+rVV10", "program": "our DFT code", "energy_above_hull_meV_per_atom": 27, "magnetic_order": "none"}, "notes_on_the_results": {"notes": ["The rest of the states lies in shells that aren't named, such as most elements' outer s, or in no orbital, as between the atoms. At the conduction-band bottom it is so large that the named shells are a poor description. Most metals' empty p shells aren't projected on, so their neighbours' counts and shares take in part of that weight.", "The remaining notes are on the crystal's structure and ground state.", "Another structure of this formula, one from the Materials Project in space group Pna2_1, lies 24 meV per atom below the crystal."]}, "run_times": {"this_property": ["Our DFT code, r²SCAN+rVV10 single point with density of states (66 atoms, 36 k-points, 336-point k-mesh for the density of states): 3.4 min on 16 vCPUs (AMD EPYC)."]}}